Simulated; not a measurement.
{"title": "On α-AlF₃(01-12) at its sixfold site, one Al atom takes 1 PEt₃", "sort": "ligand addition", "process": "A model of a step in thermal atomic layer etching. Materials and reagents are varied systematically, so this pair needn't be a known or workable etch.", "surface": "α-AlF₃(01-12) at its sixfold site. The reacting atom is one of the top Al atoms, chosen for its bonds to F. It starts with 6 F as neighbours, of which 1 F is terminal.", "notation": "Each energy is that of its equation's right side less the left, so it's negative where energy is released. What isn't in square brackets is a gas. PEt₃ is triethylphosphine.", "series": [{"series": "On fluorides and fluorinated surfaces, a metal atom takes 1 PEt₃", "what_changes": "the surface", "here": "α-AlF₃(01-12) at its sixfold site"}, {"series": "On surfaces of AlF₃, a metal atom takes 1 PEt₃", "what_changes": "the face or the site", "here": "α-AlF₃(01-12) at its sixfold site"}, {"series": "On α-AlF₃(01-12) at its sixfold site, one Al atom takes 1 of a neutral base", "what_changes": "the ligand", "here": "PEt₃"}, {"series": "On α-AlF₃(01-12) at its sixfold site, one Al atom takes one PEt₃ after another", "what_changes": "their number", "here": 1}], "method": {"slab": "The slab was cut from the crystal, at r²SCAN+rVV10's lattice, as a stoichiometric and nonpolar one whose ending the learned potential PET-MAD chose. Both its sides were relaxed in r²SCAN+rVV10 before its lowest atoms were held. For this record DFT relaxed all but the 56 held atoms of the slab's 192 (Al₄₈F₁₄₄), in a periodic cell of 13.87 by 13.87 Å at 88° (1.92 nm²) that is 30 Å high.", "dft": "Plane-wave PAW DFT in our DFT code, with a cutoff of 570 eV (around which the plane waves fade out), the Γ point alone, Gaussian smearing of 0.02 eV and a dipole correction. Each gas is one molecule in a box, at the same cutoff. Structures were converged on r²SCAN+rVV10's own forces, to 0.03 eV/Å unless a doubt says otherwise, by our optimiser, in which a learned potential only chooses the next point. Each energy is then a single point with a search for lower electronic states, magnetic ones included. The values in HSE06-D3(BJ), rev-vdW-DF2, RPBE and ωB97M-V are such single points on r²SCAN+rVV10's structures, and not those methods' own minima or saddles. RPBE has no dispersion term, so can put a state that dispersion binds, as it does a large adsorbed molecule, far too high.", "search": "Each changed surface was searched with the potential PET-MAD-S 1.6, learned from r²SCAN without spin, with D3(BJ) added, in 192 to 480 relaxations from random starts, short hot dynamics, ligands placed anew and hops of anions. Only forms in which every ligand is whole and bonded to the reacting atom, and no other metal atom has moved by over 1.6 Å, were counted. Those counts include a deeper search, from new starts and with more moves of anions, for the surface without its Al atom and 3 F. For the surface without its Al atom and 3 F, with its other metal atoms free to change sites, DFT also relaxed a form that was found from another start. The vacancy was also searched without the limit on moves. More starts were then made from these states' forms and their relatives' (with other ligands, or more or fewer, on this slab or a like one), and most were first relaxed and ranked with a second learned potential. Such a start led DFT to the given form of [the surface without its Al atom and 3 F, with its other metal atoms free to change sites]. This record's counts and times leave out that ranking, and the starts that weren't kept. Molecules' shapes and spins were searched with the learned potential OrbMol-v2. DFT relaxed the lowest one or few of each, and its own lowest is given. A lower form may exist.", "crystal": "The bulk crystal is AlF₃ in the space group R-3c, relaxed in r²SCAN+rVV10, with a 5×5×5 mesh of k-points."}, "known_errors": ["This sort of step hasn't been checked against measurements on surfaces.", "A search with twice the effort and another seed led DFT to a form of one of the changed surfaces over 0.1 eV lower in 11 of 46 repeated cases (by up to 1.33 eV). Those repeats were made without any deeper search. On halides, slabs with 1.5 to 2.1 times the atoms changed 12 cases' energies by 0.076 eV on average (2.1% of their mean size), and by at most 0.22. VASP, on the same structures and where it found the same total moments, changed 26 cases' energies by 0.035 eV on average (1.3% of their mean size), and by at most 0.18. A finer k-mesh changed 24 cases' energies by 0.007 eV on average (0.2% of their mean size), and by at most 0.08.", "With two or more ligands on the atom, one search alone can miss a far lower form. ", "Molecules and crystals passed our check of the changes between like cases, against measured or tabulated enthalpies, which include the vibrations that these energies lack. r²SCAN+rVV10's mean errors, with their shares of the enthalpies' mean size, were 0.17 eV (5%) for 19 sublimations of halides, 0.10 eV (9%) for 13 gaseous dimers and adducts, 0.31 eV (33%) for 9 gas reactions that each exchange two to four F for Cl (half of it from InF₃ alone) and 0.33 eV (35%) for 4 reactions that form gaseous acetylacetonates. In the first two groups its values mostly lie above the enthalpies. On r²SCAN+rVV10's structures the four shares were 4, 8, 50 and 52% in HSE06-D3(BJ); 11, 10, 39 and 46% in rev-vdW-DF2; 43, 42, 41 and 53% in RPBE; 4, 5, 35 and 24% in ωB97M-V.", "Energies are electronic ones, extrapolated to no smearing, with no zero-point, thermal or entropy terms and no spin–orbit coupling. They hold for this slab and coverage, and the slab's size wasn't varied for this case.", "These are differences between minima. No barrier was calculated, nor any decomposition of the ligands, and each gas is the one written molecule, though some would condense or form larger ones."], "values": [{"quantity": "energy to take up the last ligand", "definition": "[the starting surface] + PEt₃ → [the surface with 1 PEt₃ on its Al atom]", "eV": {"r²SCAN+rVV10": -2.01, "HSE06-D3(BJ)": -1.95, "rev-vdW-DF2": -1.72, "RPBE": -0.35, "ωB97M-V": -1.92}, "agreement": "The 4 methods with dispersion agree on the sign, and span 0.29 eV, or 14% of r²SCAN+rVV10's value. RPBE, without dispersion, has the same sign as r²SCAN+rVV10."}, {"quantity": "energy for the atom to leave with its ligands", "definition": "[the surface with 1 PEt₃ on its Al atom] → [the surface without its Al atom and 3 F] + AlF₃(PEt₃)", "eV": {"r²SCAN+rVV10": 5.98, "HSE06-D3(BJ)": 5.47, "rev-vdW-DF2": 4.93, "RPBE": 2.31, "ωB97M-V": 5.8}, "agreement": "The 4 methods with dispersion agree on the sign, and span 1.05 eV, or 18% of r²SCAN+rVV10's value. RPBE, without dispersion, has the same sign as r²SCAN+rVV10."}, {"quantity": "energy for the atom to leave as its plain halide", "definition": "[the starting surface] → [the surface without its Al atom and 3 F] + AlF₃", "eV": {"r²SCAN+rVV10": 5.76, "HSE06-D3(BJ)": 5.3, "rev-vdW-DF2": 4.82, "RPBE": 3.32, "ωB97M-V": 5.52}, "agreement": "The 4 methods with dispersion agree on the sign, and span 0.94 eV, or 16% of r²SCAN+rVV10's value. RPBE, without dispersion, has the same sign as r²SCAN+rVV10."}, {"quantity": "energy of the whole removal from this site", "definition": "[the starting surface] + PEt₃ → [the surface without its Al atom and 3 F] + AlF₃(PEt₃)", "eV": {"r²SCAN+rVV10": 3.97, "HSE06-D3(BJ)": 3.52, "rev-vdW-DF2": 3.21, "RPBE": 1.96, "ωB97M-V": 3.88}, "agreement": "The 4 methods with dispersion agree on the sign, and span 0.76 eV, or 19% of r²SCAN+rVV10's value. RPBE, without dispersion, has the same sign as r²SCAN+rVV10."}, {"quantity": "energy of the vacancy's healing", "definition": "[the surface without its Al atom and 3 F] → [the surface without its Al atom and 3 F, with its other metal atoms free to change sites]", "eV": {"r²SCAN+rVV10": -0.78, "HSE06-D3(BJ)": -0.61, "rev-vdW-DF2": -0.77, "RPBE": -0.86, "ωB97M-V": -0.8}, "agreement": "The 4 methods with dispersion agree on the sign, and span 0.19 eV, or 24% of r²SCAN+rVV10's value. RPBE, without dispersion, has the same sign as r²SCAN+rVV10."}, {"quantity": "energy of the whole removal from the bulk crystal", "definition": "[one Al atom's share of the bulk crystal] + PEt₃ → AlF₃(PEt₃)", "eV": {"r²SCAN+rVV10": 1.64, "HSE06-D3(BJ)": 1.36, "rev-vdW-DF2": 1.23, "RPBE": 0.46, "ωB97M-V": 1.61}, "agreement": "The 4 methods with dispersion agree on the sign, and span 0.41 eV, or 25% of r²SCAN+rVV10's value. RPBE, without dispersion, has the same sign as r²SCAN+rVV10."}], "notes": ["In the search for the surface with 1 PEt₃ on its Al atom, the learned potential met a form 0.27 eV below its own lowest, in which a ligand was no longer bonded to the reacting atom, and which DFT didn't calculate. That form was passed over, so the state may be metastable.", "With 1 PEt₃, 1 of the surface's own F has gone to a new site, and that state's energy includes this, on which the methods can differ much.", "The energies of leaving and removal are to the vacancy at the atom's own site. Adding the energy of healing gives them once its neighbours have moved."], "states": {"about": "All of these are r²SCAN+rVV10's, unless a key names another method. An atom's number is its place in the cell, and a bonded neighbour is any atom within about 1.3 times the sum of the covalent radii. A slab's gap and edges are those of the whole thin slab at its k-points, surface states and underside included, so they aren't the material's own. Where a molecule has no bound empty level, its LUMO is a state of its box. The dipole is the whole cell's, and is positive where its positive end is on top. Numbers differ from state to state. Positions are those of the reacting atom, its ligands and their bonded neighbours, or of the atoms around a vacancy, with the vacuum along +z.", "each": [{"state": "the starting surface", "formula": "Al₄₈F₁₄₄", "bonded_neighbours_Å": {"Al18": "F178 1.66, F65 1.84, F117 1.84, F105 1.85, F104 1.86, F61 1.90"}, "bonds_that_tie_it_to_the_surface_Å": {"Al18": [1.84, 1.84, 1.85, 1.86, 1.9]}, "bader_charges_e": {"Al18": 2.66}, "gap_eV": {"r²SCAN+rVV10": 6.76, "HSE06-D3(BJ)": 8.2}, "band_edges_from_the_vacuum_eV": {"r²SCAN+rVV10": {"highest_filled": -10.18, "lowest_empty": -3.42}, "HSE06-D3(BJ)": {"highest_filled": -11.37, "lowest_empty": -3.17}}, "dipole_e_Å": 0.0, "positions_Å": "Al18 10.82 0.39 14.92; F61 11.07 0.01 13.07; F65 12.62 0.09 15.10; F104 11.20 2.14 14.41; F105 9.06 0.62 14.42; F117 10.52 -1.41 15.13; F178 10.53 0.81 16.50"}, {"state": "the surface with 1 PEt₃ on its Al atom", "formula": "Al₄₈PC₆H₁₅F₁₄₄", "other_starts_relaxed_by_dft_lie_higher_by_eV": [0.0, 0.18], "bonded_neighbours_Å": {"Al18": "F104 1.77, F105 1.84, F65 1.84, F117 1.84, F61 1.87, P193 2.46"}, "bonds_that_tie_it_to_the_surface_Å": {"Al18": [1.77, 1.84, 1.84, 1.84, 1.87]}, "ligands'_bonds_to_metal_atoms_Å": ["PEt₃: P193–Al18 2.46"], "rise_from_its_starting_place_Å": -0.05, "bader_charges_e": {"Al18": 2.6, "P193": 1.41, "sum over the ligands": 0.18}, "gap_eV": {"r²SCAN+rVV10": 5.58, "HSE06-D3(BJ)": 6.42}, "band_edges_from_the_vacuum_eV": {"r²SCAN+rVV10": {"highest_filled": -7.78, "lowest_empty": -2.21}, "HSE06-D3(BJ)": {"highest_filled": -8.37, "lowest_empty": -1.95}}, "dipole_e_Å": 1.32, "positions_Å": "Al18 10.85 0.37 14.87; F61 11.05 -0.07 13.06; F65 12.65 0.03 15.11; F104 11.20 2.03 14.38; F105 9.06 0.63 14.56; F117 10.50 -1.43 15.09; P193 10.55 0.57 17.30; C194 12.06 1.16 18.15; C195 11.91 1.39 19.65; C196 9.10 1.58 17.77; C197 7.79 0.81 17.64; C198 10.17 -1.06 18.07; C199 11.33 -2.04 18.11; H200 12.81 0.39 17.94; H201 12.37 2.08 17.64; H202 11.54 0.50 20.17; H203 12.89 1.63 20.07; H204 11.25 2.22 19.86; H205 9.23 1.90 18.81; H206 9.11 2.49 17.17; H207 7.61 0.14 18.48; H208 7.78 0.13 16.77; H209 6.94 1.50 17.55; H210 9.80 -0.85 19.08; H211 9.32 -1.48 17.52; H212 11.84 -2.14 17.15; H213 12.10 -1.73 18.82; H214 10.98 -3.03 18.41"}, {"state": "PEt₃", "formula": "PC₆H₁₅", "other_starts_relaxed_by_dft_lie_higher_by_eV": [0.1], "bader_charges_e": {"P1": 1.51}}, {"state": "the surface without its Al atom and 3 F", "formula": "Al₄₇F₁₄₁", "other_starts_relaxed_by_dft_lie_higher_by_eV": [0.15, 0.2, 0.44], "bonded_neighbours_Å": {"F102": "Al17 1.64", "F60": "Al3 1.68", "F101": "Al16 1.64", "F114": "Al28 1.64", "F64": "Al46 1.64", "Al28": "F114 1.64, F96 1.77, F78 1.77, F134 1.78, F180 1.89", "Al16": "F101 1.64, F174 1.75, F99 1.76, F98 1.80, F100 1.91", "Al35": "F90 1.72, F100 1.73, F103 1.73, F145 1.81, F176 1.81"}, "gap_eV": {"r²SCAN+rVV10": 6.41, "HSE06-D3(BJ)": 7.8}, "dipole_e_Å": 0.45, "positions_Å": "Al16 10.98 3.91 14.67; Al28 10.68 -3.07 14.68; Al35 7.49 3.81 14.68; F60 11.13 -0.07 12.99; F64 13.54 -0.17 16.00; F101 11.34 2.49 15.40; F102 8.86 0.47 15.27; F114 10.93 -2.30 16.10"}, {"state": "AlF₃(PEt₃)", "formula": "AlPC₆H₁₅F₃", "other_starts_relaxed_by_dft_lie_higher_by_eV": [0.09], "bonded_neighbours_Å": {"Al1": "F3 1.66, F4 1.66, F2 1.66, P5 2.42"}, "bader_charges_e": {"Al1": 2.56, "F2": -0.89, "F3": -0.89, "F4": -0.89, "P5": 1.47}, "homo_lumo_gap_eV": {"r²SCAN+rVV10": 6.75, "HSE06-D3(BJ)": 7.11}, "positions_Å": "Al1 7.56 11.28 10.23; F2 8.85 11.41 11.26; F3 6.16 10.69 10.92; F4 7.36 12.54 9.16; P5 8.25 9.45 8.81; C6 9.54 8.45 9.63; C7 9.06 7.85 10.95; C8 6.88 8.31 8.41; C9 7.26 7.05 7.64; C10 8.96 9.99 7.22; C11 10.05 11.05 7.40; H12 10.38 9.13 9.81; H13 9.90 7.68 8.94; H14 9.87 7.31 11.44; H15 8.71 8.63 11.62; H16 8.24 7.15 10.79; H17 6.40 8.06 9.36; H18 6.15 8.90 7.86; H19 7.72 7.29 6.68; H20 6.38 6.44 7.44; H21 7.96 6.43 8.20; H22 9.34 9.12 6.68; H23 8.13 10.39 6.64; H24 9.65 11.92 7.91; H25 10.89 10.67 7.97; H26 10.42 11.37 6.43"}, {"state": "AlF₃", "formula": "AlF₃", "bonded_neighbours_Å": {"Al1": "F4 1.63, F3 1.63, F2 1.63"}, "bader_charges_e": {"Al1": 2.6, "F4": -0.87}}, {"state": "the surface without its Al atom and 3 F, with its other metal atoms free to change sites", "formula": "Al₄₇F₁₄₁", "other_starts_relaxed_by_dft_lie_higher_by_eV": [0.31, 0.48, 0.61, 0.78, 0.84], "bonded_neighbours_Å": {"F64": "Al46 1.63", "Al46": "F64 1.63, F144 1.77, F167 1.80, F103 1.81, F60 1.89", "F103": "Al16 1.78, Al46 1.81", "F60": "Al3 1.78, Al46 1.89", "F115": "Al28 1.64", "Al47": "F173 1.66, F157 1.76, F78 1.77, F164 1.79, F169 1.84", "Al17": "F149 1.77, F105 1.78, F104 1.82, F143 1.90, F136 1.93, F150 1.97", "Al34": "F177 1.63, F175 1.81, F162 1.82, F180 1.83, F149 1.84"}, "gap_eV": {"r²SCAN+rVV10": 6.68, "HSE06-D3(BJ)": 8.1}, "dipole_e_Å": 0.27}]}, "run_times": ["r²SCAN+rVV10 relaxation in our DFT code, with the learned potential PET-MAD choosing the steps, 14 runs (188 to 214 atoms): 61 to 473 s each on 16 vCPUs (AMD EPYC, AMD EPYC 9755, Intel Xeon).", "r²SCAN+rVV10 single point in our DFT code, with a search for lower electronic states, 14 runs (188 to 214 atoms): 74 to 232 s each on 16 vCPUs (AMD EPYC, AMD EPYC 9755, Intel Xeon 6975P-C).", "search for low forms with the learned potential PET-MAD and D3(BJ), 5 runs (188 to 214 atoms): 4,376 to 5,615 s each on 16 vCPUs (AMD EPYC).", "search for low forms with the learned potential PET-MAD and D3(BJ) (192 atoms): 3,108 s on 32 vCPUs (Intel Xeon).", "rev-vdW-DF2 single point in our DFT code, with a search for lower electronic states, 4 runs (188 to 214 atoms): 55 to 153 s each on 16 vCPUs (AMD EPYC, AMD EPYC 9755, Intel Xeon 6975P-C).", "RPBE single point in our DFT code, with a search for lower electronic states, 4 runs (188 to 214 atoms): 40 to 156 s each on 16 vCPUs (AMD EPYC, AMD EPYC 9755, Intel Xeon 6975P-C).", "HSE06-D3(BJ) single point in our DFT code, with a search for lower electronic states (192 atoms): 16 s on one H200.", "ωB97M-V single point in our DFT code, with a search for lower electronic states (192 atoms): 45 s on one H200.", "HSE06-D3(BJ) single point in our DFT code, with a search for lower electronic states (214 atoms): 823 s on 16 vCPUs (Intel Xeon 6975P-C).", "a run of our DFT code that needed more memory (214 atoms): 2,007 s on 16 vCPUs (Intel Xeon).", "ωB97M-V single point in our DFT code, with a search for lower electronic states, 3 runs (188 to 214 atoms): 45 to 52 s each on one H100.", "search for a molecule's low forms with the learned potential OrbMol-v2, 3 runs (4 to 26 atoms): 21 to 93 s each on 8 vCPUs (AMD EPYC, Intel Xeon).", "r²SCAN+rVV10 relaxation of a molecule in our DFT code, with the learned potential OrbMol-v2 choosing the steps, 5 runs (4 to 26 atoms): 13 to 61 s each on 16 vCPUs (AMD EPYC).", "r²SCAN+rVV10 single point of a molecule in our DFT code, with a search for lower electronic states, 3 runs (4 to 22 atoms): 29 to 63 s each on 8 vCPUs (AMD EPYC).", "rev-vdW-DF2 single point of a molecule in our DFT code, with a search for lower electronic states, 2 runs (4 to 22 atoms): 18 to 40 s each on 8 vCPUs (AMD EPYC).", "RPBE single point of a molecule in our DFT code, with a search for lower electronic states, 2 runs (4 to 22 atoms): 10 to 18 s each on 8 vCPUs (AMD EPYC).", "HSE06-D3(BJ) single point of a molecule in our DFT code, with a search for lower electronic states (22 atoms): 15 s on one H200.", "ωB97M-V single point of a molecule in our DFT code, with a search for lower electronic states (22 atoms): 21 s on one H200.", "HSE06-D3(BJ) single point in our DFT code, with a search for lower electronic states, 2 runs (188 atoms): 20 to 25 s each on one H100.", "r²SCAN+rVV10 single point of a molecule in our DFT code, with a search for lower electronic states, 2 runs (26 atoms): 45 to 69 s each on 16 vCPUs (AMD EPYC, Intel Xeon 6975P-C).", "rev-vdW-DF2 single point of a molecule in our DFT code, with a search for lower electronic states (26 atoms): 74 s on 16 vCPUs (Intel Xeon).", "RPBE single point of a molecule in our DFT code, with a search for lower electronic states (26 atoms): 22 s on 16 vCPUs (AMD EPYC).", "HSE06-D3(BJ) single point of a molecule in our DFT code, with a search for lower electronic states (26 atoms): 11 s on one H100.", "ωB97M-V single point of a molecule in our DFT code, with a search for lower electronic states (26 atoms): 20 s on one H100.", "HSE06-D3(BJ) single point of a molecule in our DFT code, with a search for lower electronic states (4 atoms): 20 s on 8 vCPUs (AMD EPYC).", "ωB97M-V single point of a molecule in our DFT code, with a search for lower electronic states (4 atoms): 63 s on 8 vCPUs (AMD EPYC).", "r²SCAN+rVV10 single point of the bulk crystal in our DFT code, with a search for lower electronic states (8 atoms): 4 s on 16 vCPUs (AMD EPYC).", "rev-vdW-DF2 single point of the bulk crystal in our DFT code, with a search for lower electronic states (8 atoms): 4 s on 16 vCPUs (AMD EPYC).", "RPBE single point of the bulk crystal in our DFT code, with a search for lower electronic states (8 atoms): 3 s on 16 vCPUs (AMD EPYC).", "HSE06-D3(BJ) single point of the bulk crystal in our DFT code, with a search for lower electronic states (8 atoms): 42 s on 16 vCPUs (AMD EPYC).", "ωB97M-V single point of the bulk crystal in our DFT code, with a search for lower electronic states (8 atoms): 23 s on one H200."]}